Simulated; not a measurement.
{"formula": "C24H20BRb", "space_group": "I-42m", "property": "Pockels effect", "method": {"name": "r²SCAN perturbation theory for χ⁽²⁾, the Raman tensors and the Born charges, and r²SCAN+rVV10 finite displacements for the vibrations at Γ, in a clamped cell at 0 K and at low optical frequency", "program": "The DFT code, with our own scripts for combining those by Veithen, Gonze and Ghosez's formula", "known_error": "In our tests on ten bulk crystals with gaps over 1.5 eV in r²SCAN, a main entry was typically 16% from the measured one and 0.6 to 1.3 times it, but three or four times off against films of AlN and GaN, and other entries were rougher."}, "notes": ["r is in Voigt's notation, with x, y and z along a, b and c. Symmetry gives the entries that aren't listed, and all change sign in the inverted crystal.", "Each largest value is over all polarisations of the light and directions of the field. The field's sense, which isn't given, is the one that makes r positive, and its parts' signs follow that.", "A field E changes the refractive index n by −n³rE/2.", "The groups that contain hydrogen are held in one orientation here. In a real crystal such groups often turn or are disordered, which can average their share of the effect away.", "The remaining notes are on the crystal's structure and ground state.", "The gap in r²SCAN+rVV10 is typically 20 to 30% too narrow, by our tests."], "values": {"largest_r_pm_per_V": 0.46, "largest_n3r_pm_per_V": 2.05, "largest_n3r_over_the_permittivity_along_the_field_pm_per_V": 0.69, "of_the_largest_r": {"light_polarised": "at θ = 49° from z and φ = 45° from x", "field": "at θ = 68° from z and φ = 45° from x", "electrons_part_pm_per_V": 0.31, "ions_part_pm_per_V": 0.15, "clamped_permittivity_along_the_field": 2.95, "vibrations_that_give_most": [{"frequency_cm-1": 87, "part_pm_per_V": 0.24, "kinetic_energy": "70% on C, 15% on Rb and 11% on H"}, {"frequency_cm-1": 99, "part_pm_per_V": -0.17, "kinetic_energy": "66% on C, 23% on Rb and 11% on H"}, {"frequency_cm-1": 148, "part_pm_per_V": 0.13, "kinetic_energy": "74% on C and 17% on H"}]}, "r_pm_per_V": {"r41": -0.43, "r63": -0.3}, "electrons_parts_pm_per_V": {"r41": -0.27, "r63": -0.27}, "ions_parts_pm_per_V": {"r41": -0.15, "r63": -0.04}, "refractive_indices_for_light_polarised": {"across c": 1.656, "along c": 1.64}}, "structure": {"cell": {"a": 11.008, "c": 7.984}, "sites": [["Rb", "2a", 0, 0, 0], ["B", "2b", 0, 0, 0.5], ["C", "8i", 0.0824, 0.0824, 0.3729], ["C", "8i", 0.2096, 0.2096, 0.1164], ["C", "16j", 0.0395, 0.1926, 0.3065], ["C", "16j", 0.1014, 0.2554, 0.1812], ["H", "8i", 0.2571, 0.2571, 0.0168], ["H", "16j", 0.0459, 0.2292, 0.6482], ["H", "16j", 0.0644, 0.3398, 0.1328]], "relaxed_in": "r²SCAN+rVV10", "starting_structure": "a measured one from the Crystallography Open Database"}, "ground_state": {"method": "r²SCAN+rVV10", "program": "dft", "energy_above_hull_meV_per_atom": 133, "magnetic_order": "none"}, "notes_on_the_results": {"notes": ["The electrons' response keeps r²SCAN's own gap, which is about 4.1 eV on its k-mesh, though a mesh can miss the band edges. The cell is clamped, as above its acoustic resonances, so the part that a piezoelectric strain adds is left out.", "An assumed error of 0.06 eV/Å² in the force constants could change the largest r by about 0.19 pm/V.", "The product n³r is largest for about the same light and field as r.", "The ratio of n³r to the clamped permittivity along the field is largest for about the same light and field as r."]}, "run_times": {"this_property": ["r²SCAN DFPT Raman tensors and χ⁽²⁾ with their ground state (46 atoms, 2×2×2 k-mesh, 3×3×3 k-mesh for the density and further k-points of its own for the field's response): 91 s on 16 vCPUs (Intel Xeon).", "r²SCAN+rVV10 finite-difference Γ-point phonons with their ground state (46 atoms, 3×3×3 k-mesh): 2.2 min on 16 vCPUs (AMD EPYC).", "r²SCAN DFPT permittivity and Born charges with their ground state (46 atoms, 3×3×3 k-mesh, further k-points of its own for the field's response): 17 s on 16 vCPUs (AMD EPYC).", "Together these used 64 vCPU-minutes."]}}